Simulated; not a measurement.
{"formula": "Mg2SiO4", "space_group": "Pnma", "property": "the elastic constants, and the bulk, shear and Young's moduli", "method": {"name": "small strains, starting from the crystal as relaxed in r²SCAN+D3", "program": "our DFT code", "run_in": "r²SCAN+D3", "as_run": ["Our DFT code strained the relaxed crystal, in r²SCAN+D3."], "in_general": "The cell is strained slightly along each independent direction, its atoms are relaxed, and the elastic constants are read from the stresses, in the ground state's own method and magnetic order. The moduli are Hill's means for a dense polycrystal at 0 K. They say how a perfect crystal gives at first, and nothing of when it yields or breaks. Our DFT code, VASP or ABINIT gives the forces and stresses, and our own scripts fit the constants to them. Outside our DFT code they also relax the atoms, and they correct VASP's stress for its cutoff."}, "notes": ["Our DFT code strained the relaxed crystal, in r²SCAN+D3."], "values": {"bulk_modulus_in_GPa": 136, "shear_modulus_in_GPa": 87, "Young's_modulus_in_GPa": 215}, "structure": {"cell": {"a": 10.126, "b": 5.948, "c": 4.738}, "sites": [["Mg", "4a", 0, 0, 0], ["Mg", "4c", 0.2234, 0.25, 0.4909], ["Si", "4c", 0.406, 0.25, 0.9259], ["O", "4c", 0.054, 0.25, 0.7222], ["O", "4c", 0.4084, 0.25, 0.2664], ["O", "8d", 0.1634, 0.532, 0.2758]], "relaxed_in": "r²SCAN+D3", "starting_structure": "a measured one from the Crystallography Open Database"}, "notes_on_the_results": {"notes": ["Elastic constants in GPa (atoms relaxed under strains of about 1%, x along a and y in the plane of a and b): C₁₁ = 212, C₁₂ = 75.8, C₁₃ = 72.3, C₂₂ = 246, C₂₃ = 73.5, C₃₃ = 343, C₄₄ = 86.8, C₅₅ = 87.6, C₆₆ = 73.2.", "A polycrystal, by Hill's mean: bulk modulus 136 GPa, shear modulus 86.7 GPa, Young's modulus 215 GPa, Poisson's ratio 0.24."]}, "run_times": {"this_calculation": ["Our DFT code, r²SCAN+D3 relaxation in a fixed cell for the elastic constants, 7 runs (28 atoms, 90 k-points): from 15 s (3 steps) to 2.2 min (5 steps) on 16 vCPUs, summing to 4.7 min."]}}